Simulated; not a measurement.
{"material": "amorphous SiO₂/largely crystalline HfO₂ with an oxide layer of 75% Na and 25% Ti", "family": "dipole layers between amorphous silica and largely crystalline hafnia", "design": {"dopant": "Ti", "codopant": "Na", "share": 75}, "added_cations_1e14_per_cm2": {"Na": 5.44, "Ti": 1.81}, "method": "Learned potentials made this structure. NEP89 quenched the two films, and PET-MAD relaxed them, and then, with every mass set to 25 u, melted the middle of the stack at 5000 K, held it at 3200 K for 4.5 ps, cooled it to 1400 K in 9 ps and then to 100 K, and relaxed it. r²SCAN at 500 eV (PAW, Γ point, dipole correction) then relaxed it for up to 12 steps, towards 0.12 eV/Å. Atoms tagged 0 stayed where the potentials put them, and those tagged 2 moved as one body. The undoped stacks' and crystalline oxides' values were calculated beforehand in the DFT code, with the same PAW files. A threshold shift is the vacuum step of a blank, which is the same stack with a layer of HfO₂, less this stack's.", "check_against_measurements": "This method missed its check: for six elements, differences between mean shifts were 0.32 V off, where 0.25 was allowed and predicting no change gives 0.44. That supports a large change's direction, and not its size. The other quantities are unchecked. No measured shift was compared for Na. Measured with Ti alone, in other stacks: about +0.25 V for 1 nm of its oxide (Maeng et al., Applied Physics Letters 96, 082905, 2010).", "limits": "There is no silicon channel, gate metal or fixed charge, and the layer was put at the interface by hand. The potentials have no explicit long-range electrostatics. PET-MAD's energies favour large dipoles more than r²SCAN's do, so it probably exaggerates differences between layers. The slab's free faces can set its gap. The melt's height is fixed by an assumed volume for each oxide, which the added thickness mostly repeats.", "note": "This is one small glass. Its step scatters from glass to glass by 0.6 to 1.2 V, depending on the layer, so only the mean of many is a prediction. A state's shares are as the DFT code divides it among the atoms, and another division would give other shares.", "zero_of_the_shifts": "The blank only adds HfO₂ to HfO₂, which should shift nothing, yet its vacuum step lies 0.26 ± 0.05 V from that of the stack with no layer, for an unknown cause. So the zero of these shifts is unsure by about that much, and those from the blank were mostly more negative than the measured ones.", "threshold_shift_of_all_cells_V": {"mean": -1.309, "standard_error": 0.075, "cells": 128, "mean_from_the_stack_with_no_layer": -1.045}, "r2SCAN": {"vacuum_step_hafnia_less_silica_eV": 0.885, "slab_gap_eV": 3.377, "highest_filled_state_shares": {"O": 0.93, "Si": 0.0, "Hf": 0.04, "Na": 0.02, "Ti": 0.01}, "lowest_empty_state_shares": {"O": 0.65, "Si": 0.33, "Hf": 0.0, "Na": 0.02, "Ti": 0.0}, "threshold_shift_V": -2.708, "largest_force_left_eV_per_angstrom": 0.114, "dopants": {"Na": {"effective_coordination_number": 4.4, "oxygen_bond_angstrom": 2.395, "share_of_its_oxygens_on_Si": 0.46, "share_of_its_oxygens_on_Hf": 0.54}, "Ti": {"effective_coordination_number": 4.41, "oxygen_bond_angstrom": 1.892, "share_of_its_oxygens_on_Si": 0.11, "share_of_its_oxygens_on_Hf": 0.89}}, "Si_O_Si_bridges": 47, "oxygens_on_one_Si": 3, "O_O_bonds": 0}, "structure_from_the_learned_potentials": {"cell_angstrom": [10.5, 10.5, 28.0], "elements": "O O Si O O O O O O Si Si Si Si O O Si O Si O O O Si Si O O Si O O Si O O O O Si O Si Si O O Si O O O O O O O O Si O O O Si O O O O Si Si Si Si O Si Si O O O O O Si O O Hf O O Hf O Hf Hf O O O Hf Hf O O Hf O Hf O Hf O O O Hf O Hf O O O O O Hf O O O O O O O O O O O O O O O O Hf O O Hf Hf O O O Hf O O Hf Hf O O O Hf O O Hf Hf O Hf Hf Hf O Na Na Na O O Ti Na O O Ti Na Na O O", "tags": "110010010100100011101110111010101001111001101001011001010110000100111010212121212121211122222212111112212222111211112111111211222211222212212122111111111111111", "positions_angstrom": [[0.116, 2.53, 12.606], [4.488, 8.638, 9.702], [0.344, 5.976, 6.029], [9.718, 9.804, 5.217], [4.18, 2.56, 10.119], [4.152, 6.838, 7.715], [7.251, 0.693, 5.101], [8.722, 3.977, 11.034], [0.529, 8.757, 7.336], [7.311, 10.209, 11.169], [0.458, 9.596, 8.708], [3.5, 6.407, 6.288], [5.434, 5.819, 11.624], [6.832, 5.11, 6.579], [0.654, 3.058, 7.76], [5.507, 4.121, 6.447], [7.008, 10.284, 9.579], [9.586, 8.228, 10.966], [7.892, 5.519, 8.991], [6.113, 8.684, 7.721], [1.25, 2.364, 10.209], [5.286, 3.599, 9.556], [8.258, 5.478, 10.587], [4.323, 5.068, 5.832], [0.498, 8.271, 11.778], [1.675, 9.326, 11.345], [5.0, 4.9, 12.9], [5.189, 3.599, 7.955], [0.251, 2.086, 9.0], [5.562, 2.706, 5.575], [7.043, 5.912, 11.526], [8.28, 10.356, 7.305], [7.829, 1.239, 11.544], [6.818, 10.139, 7.988], [4.544, 0.043, 5.185], [1.251, 1.848, 11.768], [4.127, 1.745, 11.555], [6.024, 9.573, 11.934], [9.708, 9.004, 9.536], [5.759, 1.071, 5.738], [3.595, 9.379, 7.336], [4.896, 7.315, 11.841], [6.722, 2.929, 9.872], [9.48, 6.137, 6.958], [2.738, 2.142, 12.28], [8.721, 3.647, 7.309], [3.735, 7.748, 5.326], [1.749, 9.322, 9.69], [0.486, 8.895, 5.702], [9.218, 1.998, 9.474], [9.359, 6.642, 10.82], [1.92, 6.02, 6.506], [4.563, 8.34, 8.14], [6.317, 3.437, 14.737], [1.916, 9.595, 5.257], [5.011, 5.041, 10.239], [0.292, 7.362, 5.132], [4.559, 8.961, 11.324], [5.051, 3.467, 13.761], [8.717, 0.44, 5.833], [3.476, 9.358, 5.707], [0.119, 4.393, 5.55], [10.071, 3.192, 6.544], [8.124, 2.535, 10.55], [9.642, 1.796, 5.832], [0.574, 0.648, 8.332], [3.034, 8.812, 12.011], [1.056, 0.242, 11.759], [5.242, 2.283, 12.598], [8.234, 5.179, 7.446], [8.445, 9.133, 11.686], [5.866, 0.78, 7.335], [6.562, 6.049, 21.372], [8.691, 5.289, 16.931], [4.813, 7.162, 21.081], [6.477, 7.474, 16.786], [6.56, 4.676, 22.844], [4.75, 5.023, 18.522], [1.314, 3.385, 22.472], [8.34, 0.297, 17.208], [3.064, 4.676, 22.843], [6.658, 0.72, 19.227], [8.313, 8.636, 22.468], [1.376, 4.804, 18.741], [1.315, 9.891, 20.885], [8.423, 7.887, 17.683], [8.175, 4.66, 18.771], [1.974, 9.059, 14.883], [3.061, 6.049, 21.369], [3.062, 9.926, 22.844], [10.063, 0.802, 21.368], [10.062, 4.679, 22.845], [3.063, 2.235, 22.899], [6.563, 7.485, 22.897], [1.526, 9.915, 18.691], [1.314, 4.64, 20.888], [0.355, 9.507, 15.671], [8.495, 2.711, 18.596], [5.817, 8.704, 15.516], [1.017, 0.44, 17.025], [3.24, 9.084, 17.935], [8.311, 4.64, 20.889], [8.313, 3.385, 22.472], [0.531, 8.4, 17.628], [10.063, 2.237, 22.896], [3.062, 7.485, 22.894], [4.813, 1.914, 21.081], [10.063, 7.488, 22.896], [8.938, 4.288, 14.09], [9.762, 0.381, 14.64], [2.652, 5.805, 14.835], [8.311, 9.89, 20.884], [6.592, 5.853, 19.253], [10.062, 0.354, 19.183], [3.728, 3.2, 14.625], [3.029, 0.689, 19.313], [8.312, 7.165, 21.08], [3.037, 5.894, 19.316], [6.233, 8.804, 18.465], [6.885, 1.863, 17.414], [9.951, 7.634, 15.386], [6.259, 3.738, 17.837], [9.751, 2.417, 14.408], [6.562, 0.8, 21.371], [8.419, 2.555, 16.052], [3.143, 4.084, 17.551], [10.062, 9.928, 22.838], [1.314, 8.636, 22.468], [4.812, 9.887, 20.887], [1.314, 1.917, 21.081], [8.108, 9.614, 18.758], [10.026, 1.825, 17.526], [4.814, 4.638, 20.886], [6.563, 2.235, 22.897], [6.563, 9.926, 22.843], [4.813, 8.633, 22.47], [0.69, 3.013, 18.496], [8.312, 1.916, 21.08], [3.062, 0.8, 21.372], [2.355, 4.162, 15.699], [1.312, 7.165, 21.079], [4.736, 10.201, 18.636], [10.062, 6.051, 21.372], [4.814, 3.384, 22.47], [0.957, 5.664, 16.965], [3.92, 10.096, 15.522], [4.69, 6.801, 14.339], [7.596, 9.517, 14.344], [0.656, 2.895, 15.656], [5.187, 0.862, 17.074], [7.727, 4.56, 15.336], [3.363, 0.696, 8.862], [4.849, 6.391, 17.159], [4.133, 0.231, 11.024], [9.975, 6.88, 17.011], [1.26, 7.104, 13.757], [2.729, 7.3, 16.683], [6.934, 6.175, 15.234], [10.006, 5.726, 19.204]]}, "structure_after_r2SCAN": {"cell_angstrom": [10.5, 10.5, 28.0], "elements": "O O Si O O O O O O Si Si Si Si O O Si O Si O O O Si Si O O Si O O Si O O O O Si O Si Si O O Si O O O O O O O O Si O O O Si O O O O Si Si Si Si O Si Si O O O O O Si O O Hf O O Hf O Hf Hf O O O Hf Hf O O Hf O Hf O Hf O O O Hf O Hf O O O O O Hf O O O O O O O O O O O O O O O O Hf O O Hf Hf O O O Hf O O Hf Hf O O O Hf O O Hf Hf O Hf Hf Hf O Na Na Na O O Ti Na O O Ti Na Na O O", "tags": "110010010100100011101110111010101001111001101001011001010110000100111010212121212121211122222212111112212222111211112111111211222211222212212122111111111111111", "positions_angstrom": [[0.077, 2.743, 12.464], [4.45, 8.755, 9.673], [0.344, 5.976, 6.029], [9.718, 9.804, 5.217], [4.205, 2.639, 10.199], [4.152, 6.838, 7.715], [7.251, 0.693, 5.101], [8.651, 4.021, 11.048], [0.529, 8.757, 7.336], [7.295, 10.234, 11.169], [0.458, 9.596, 8.708], [3.5, 6.407, 6.288], [5.431, 5.914, 11.588], [6.832, 5.11, 6.579], [0.654, 3.058, 7.76], [5.507, 4.121, 6.447], [7.008, 10.317, 9.566], [9.572, 8.256, 10.955], [7.9, 5.532, 8.982], [6.113, 8.684, 7.721], [1.326, 2.372, 10.171], [5.305, 3.634, 9.564], [8.249, 5.533, 10.591], [4.323, 5.068, 5.832], [0.465, 8.35, 11.786], [1.638, 9.411, 11.375], [5.018, 5.015, 12.871], [5.189, 3.599, 7.955], [0.281, 2.086, 9.009], [5.562, 2.706, 5.575], [7.036, 6.054, 11.478], [8.28, 10.356, 7.305], [7.795, 1.277, 11.536], [6.818, 10.139, 7.988], [4.544, 0.043, 5.185], [1.232, 1.946, 11.764], [4.118, 1.842, 11.646], [5.999, 9.613, 11.897], [9.702, 8.988, 9.5], [5.759, 1.071, 5.738], [3.595, 9.379, 7.336], [4.841, 7.388, 11.754], [6.737, 2.936, 9.821], [9.48, 6.137, 6.958], [2.704, 2.224, 12.328], [8.721, 3.647, 7.309], [3.735, 7.748, 5.326], [1.733, 9.371, 9.716], [0.486, 8.895, 5.702], [9.255, 2.038, 9.504], [9.384, 6.665, 10.791], [1.92, 6.02, 6.506], [4.563, 8.34, 8.14], [6.206, 3.695, 14.888], [1.916, 9.595, 5.257], [5.058, 5.099, 10.202], [0.292, 7.362, 5.132], [4.529, 9.043, 11.314], [4.989, 3.663, 13.827], [8.717, 0.44, 5.833], [3.476, 9.358, 5.707], [0.119, 4.393, 5.55], [10.071, 3.192, 6.544], [8.121, 2.561, 10.544], [9.642, 1.796, 5.832], [0.574, 0.648, 8.332], [3.01, 8.902, 12.01], [1.007, 0.338, 11.763], [5.193, 2.391, 12.741], [8.234, 5.179, 7.446], [8.429, 9.162, 11.634], [5.866, 0.78, 7.335], [6.349, 6.78, 21.217], [8.479, 5.966, 16.783], [4.6, 7.894, 20.926], [6.328, 8.04, 16.702], [6.348, 5.408, 22.69], [4.553, 5.71, 18.445], [1.102, 4.117, 22.318], [8.055, 0.954, 17.022], [2.851, 5.408, 22.688], [6.425, 1.432, 19.061], [8.1, 9.367, 22.313], [1.179, 5.496, 18.596], [1.103, 10.622, 20.731], [8.243, 8.582, 17.576], [7.969, 5.319, 18.637], [1.808, 9.626, 14.739], [2.849, 6.78, 21.215], [2.85, 10.658, 22.689], [9.85, 1.534, 21.213], [9.85, 5.41, 22.69], [2.85, 2.967, 22.744], [6.35, 8.217, 22.742], [1.356, 10.595, 18.56], [1.102, 5.372, 20.734], [0.217, 10.119, 15.557], [8.275, 3.376, 18.436], [5.714, 9.256, 15.414], [0.835, 1.089, 16.887], [3.049, 9.763, 17.806], [8.098, 5.372, 20.735], [8.1, 4.116, 22.317], [0.374, 9.055, 17.516], [9.85, 2.969, 22.742], [2.849, 8.216, 22.74], [4.6, 2.645, 20.927], [9.85, 8.22, 22.741], [8.707, 4.82, 13.879], [9.598, 1.016, 14.589], [2.605, 6.222, 14.713], [8.098, 10.622, 20.729], [6.41, 6.574, 19.085], [9.834, 1.041, 19.019], [3.614, 3.511, 14.623], [2.832, 1.398, 19.148], [8.1, 7.896, 20.926], [2.819, 6.62, 19.156], [6.018, 9.471, 18.306], [6.669, 2.575, 17.19], [9.758, 8.286, 15.297], [6.065, 4.426, 17.74], [9.649, 3.019, 14.242], [6.35, 1.531, 21.217], [8.406, 3.221, 15.945], [2.991, 4.706, 17.501], [9.849, 10.66, 22.683], [1.101, 9.367, 22.314], [4.6, 10.618, 20.732], [1.102, 2.648, 20.926], [7.862, 10.317, 18.62], [9.822, 2.46, 17.413], [4.601, 5.37, 20.732], [6.351, 2.967, 22.743], [6.351, 10.658, 22.688], [4.6, 9.364, 22.316], [0.492, 3.714, 18.276], [8.1, 2.648, 20.926], [2.85, 1.531, 21.218], [2.299, 4.623, 15.625], [1.1, 7.897, 20.925], [4.544, 10.897, 18.485], [9.849, 6.782, 21.218], [4.601, 4.116, 22.315], [0.785, 6.345, 16.814], [3.796, 10.661, 15.355], [4.578, 7.22, 14.236], [7.44, 10.59, 14.853], [0.584, 3.526, 15.399], [5.015, 1.496, 16.874], [7.584, 5.109, 15.232], [3.374, 0.689, 8.967], [4.648, 7.048, 17.055], [4.125, 0.33, 11.104], [9.81, 7.549, 16.936], [1.021, 7.488, 13.913], [2.588, 7.912, 16.617], [6.642, 6.605, 15.114], [9.803, 6.423, 19.036]]}, "run_times": ["melt and quench of 2 cells with the learned potential PET-MAD, 64 runs (159 atoms): 2,550 to 6,234 s each on 4 vCPUs (AMD EPYC, Intel Xeon).", "r²SCAN relaxation, 128 runs (159 atoms): 99 to 938 s each on 16 vCPUs (AMD EPYC, Intel Xeon).", "HSE06 single point, 4 runs (159 atoms): 542 to 815 s each on 16 vCPUs (AMD EPYC, Intel Xeon)."]}